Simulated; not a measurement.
{"formula": "La4CuO7", "space_group": "C2/m", "property": "thermal expansion", "method": {"name": "the quasi-harmonic approximation to first order (Grüneisen's relation), by finite displacements in r²SCAN", "program": "The DFT code for the forces and stresses, with our own scripts for the phonons and their sums", "known_error": "In our test of r²SCAN on 31 insulators without moments, mostly simple and all bonded in three dimensions, the mean coefficient near 300 K was typically 9% from the measured one, and nine in ten were within 20%, while the seven whose axes were compared, all uniaxial, were typically 1 × 10⁻⁶/K off along an axis and 4 at worst, which a crystal that expands more may exceed."}, "notes": ["The phonons are frozen waves at 4 special wavevectors, in supercells of up to 48 atoms, with the crystal pulled and pushed by up to 0.8%.", "The modes and the stiffness are kept as at 0 K, so above 300 K a real crystal's coefficient usually rises further than these do.", "The full quasi-harmonic approximation, which lets the crystal soften as it swells, tends to overshoot in insulators. Here the full approximation takes each frequency as a straight line in the strain. In our test on seven cubic crystals, a fifth to a third of its rise over the first-order value came from that simplification.", "The listed modes are at the volume of 0 K, and their Grüneisen parameters are for pressure from all sides. A single mode's is less sure than a group's, above all at a low frequency.", "Left out are defects, melting and other changes of phase, and any anharmonicity beyond the modes' shift with strain.", "The spins are held in their order of 0 K at every temperature, so the change of volume as that order is lost, as in Invar, is left out too, as is their heat capacity.", "Heat's excitation of an ion's low-lying d or f levels isn't calculated, so where such levels are unequally filled the axes can be far off.", "A mean coefficient is over the directions, and at one temperature unless a range is named. The bulk moduli are Reuss's bound. Those at 0 and 300 K are the static lattice's at those temperatures' volumes, so they have only the softening that comes from swelling. The modes are grouped by frequency, and their Grüneisen parameters are weighted by heat capacity. Those, the thermal pressures and any compliances are at the volume of 0 K with zero-point motion, and the mean coefficient is the thermal pressure over three times the modulus there.", "Wavevectors q are in the reciprocal axes of the conventional cell.", "The remaining notes are on the crystal's structure and ground state.", "r²SCAN can choose the wrong magnetic order, or give one to a crystal that really has none."], "caution": "Some of these results are doubtful; see the notes after them.", "values": {"mean_linear_expansion_at_300_K_1e-6_per_K": 11.8, "expansion_by_axis_at_300_K_1e-6_per_K": {"a": 9.2, "b": 10.1, "c": 16.0}, "principal_expansions_at_300_K_1e-6_per_K": [8.1, 10.1, 17.3], "mean_linear_expansion_by_temperature_1e-6_per_K": {"100 K": 6.8, "200 K": 10.5, "300 K": 11.8, "400 K": 12.4, "500 K": 12.7, "700 K": 13.0, "1000 K": 13.2, "1300 K": null}, "mean_linear_expansion_from_300_to_1000_K_1e-6_per_K": 12.8, "fully_quasi_harmonic_expansion_at_300_K_1e-6_per_K": 12.7, "mean_gruneisen_parameter_at_300_K": 1.83, "mean_frequency_by_third_of_the_modes_cm-1": {"lowest": 114, "middle": 247, "highest": 432}, "gruneisen_parameter_by_third_of_the_modes": {"lowest": 2.4, "middle": 1.7, "highest": 1.2}, "part_of_mean_expansion_by_third_of_the_modes_1e-6_per_K": {"lowest": 5.8, "middle": 3.8, "highest": 2.2}, "thermal_pressure_at_300_K_MPa_per_K": 4.2, "zero_point_swelling_percent_of_volume": 0.65, "volume_at_300_K_Å3_per_atom": 15.38, "density_at_300_K_g_per_cm3": 6.58, "static_bulk_modulus_GPa": 123, "bulk_modulus_at_0_K_GPa": 120, "bulk_modulus_at_300_K_GPa": 116, "heat_capacity_at_constant_pressure_at_300_K_J_per_K_mol_atoms": 21.8, "specific_heat_at_300_K_J_per_g_K": 0.357, "calculated_wavevectors": [{"at": "q = (1/4, 1/4, 0)", "percent_of_zone": 25.0, "modes_as_cm-1_and_gruneisen_parameter": [[58, 1.5], [68, 1.5], [77, 2.3], [94, 5.0], [103, 3.2], [114, 1.6], [119, 2.0], [125, 2.3], [133, 1.4], [139, 2.0], [145, 2.2], [168, 2.5], [176, 1.54], [183, 1.99], [193, 1.89], [212, 2.18], [230, 1.73], [247, 1.46], [261, 1.62], [266, 1.89], [266, 1.56], [302, 1.62], [311, 1.66], [327, 1.33], [340, 1.35], [353, 1.62], [363, 1.48], [373, 1.42], [384, 1.21], [403, 0.97], [450, 1.25], [462, 1.23], [492, 0.93], [507, 0.91], [521, 1.23], [542, 1.14]]}, {"at": "q = (1/4, 1/4, −1/2)", "percent_of_zone": 25.0, "modes_as_cm-1_and_gruneisen_parameter": [[65, 2.3], [74, 3.4], [82, 1.2], [96, 1.6], [97, 4.7], [110, 2.0], [118, 2.3], [123, 2.9], [140, 1.9], [147, 2.0], [152, 3.3], [166, 1.6], [171, 1.9], [172, 1.58], [192, 1.58], [203, 1.67], [229, 1.59], [244, 2.08], [259, 1.63], [270, 1.61], [281, 1.69], [306, 1.59], [308, 1.65], [321, 1.36], [329, 1.36], [357, 1.55], [369, 1.58], [375, 1.25], [381, 1.35], [406, 1.01], [440, 1.21], [464, 1.26], [487, 0.84], [512, 1.04], [525, 1.11], [542, 1.17]]}, {"at": "q = (3/4, 1/4, −1/2)", "percent_of_zone": 25.0, "modes_as_cm-1_and_gruneisen_parameter": [[61, 2.6], [69, 2.2], [81, 2.3], [91, 2.2], [106, 3.9], [112, 2.5], [118, 3.0], [126, 1.0], [136, 2.5], [148, 1.5], [157, 2.6], [160, 1.7], [168, 2.1], [172, 1.84], [198, 1.22], [224, 1.58], [225, 2.11], [242, 2.05], [264, 1.64], [266, 1.6], [286, 1.57], [296, 1.63], [307, 1.45], [317, 1.34], [326, 1.45], [343, 1.74], [363, 1.45], [376, 1.47], [380, 1.27], [403, 1.07], [452, 1.27], [466, 1.36], [492, 0.83], [503, 0.97], [512, 1.04], [566, 1.14]]}, {"at": "q = (3/4, 1/4, 0)", "percent_of_zone": 25.0, "modes_as_cm-1_and_gruneisen_parameter": [[74, 3.8], [79, 3.3], [82, 2.8], [97, 2.7], [102, 2.7], [111, 1.4], [114, 2.5], [124, 1.8], [130, 1.9], [152, 2.6], [160, 1.9], [161, 1.6], [165, 1.8], [177, 2.12], [191, 1.93], [215, 1.51], [221, 1.9], [233, 1.97], [271, 1.63], [273, 1.78], [287, 1.38], [297, 1.67], [308, 1.49], [315, 1.45], [328, 1.31], [354, 1.64], [359, 1.72], [372, 1.33], [387, 1.16], [406, 1.07], [456, 1.27], [461, 1.34], [485, 0.83], [499, 0.9], [516, 1.12], [560, 1.12]]}]}, "structure": {"cell": {"a": 13.37, "b": 4.047, "c": 9.219, "beta": 133.11}, "sites": [["La", "4i", 0.2551, 0, 0.8482], ["La", "4i", 0.4177, 0, 0.6185], ["Cu", "2a", 0, 0, 0], ["O", "2b", 0, 0.5, 0], ["O", "4i", 0.0823, 0, 0.894], ["O", "4i", 0.2046, 0, 0.5559], ["O", "4i", 0.3669, 0, 0.2987]], "relaxed_in": "r²SCAN", "starting_structure": "a calculated one, made by putting other elements into a structure from the Materials Project or the Crystallography Open Database and relaxing it with the learned potential PET-OMat"}, "ground_state": {"method": "r²SCAN", "program": "dft", "energy_above_hull_meV_per_atom": 0, "magnetic_order": "antiferromagnetic"}, "notes_on_the_results": {"notes": ["As a check, a set that samples the zone more coarsely (one special wavevector, in a supercell of 48 atoms) gives a mean coefficient of 11.6 × 10⁻⁶/K and a mean Grüneisen parameter of 1.80, both at 300 K. In one direction the two sets' coefficients differ by up to 0.8 × 10⁻⁶/K. Both sets were chosen from the lattice alone, since none of the learned potentials could guide the choice.", "By 1300 K its length in one direction has changed by over 1.7%, beyond which this first-order theory isn't trusted. At face value, and if the crystal stays solid, its mean coefficient is 13.2 × 10⁻⁶/K at 1300 K, which isn't counted as a result.", "In the coarser set of wavevectors, the Grüneisen parameters of the groups of modes differ by up to 0.08, and their mean frequencies by up to 2%.", "No mode at these wavevectors has a negative Grüneisen parameter.", "In so low a symmetry the expansion's principal directions needn't be the cell's axes. That of the lowest coefficient lies at 21° to a, 90° to b and 68° to c, and that of the highest at 69° to a, 90° to b and 22° to c. At the rate that holds at 300 K, β changes by −0.01° for each 1000 K.", "In DFT the crystal has no imaginary mode at the wavevectors that were calculated for these numbers, at the volume that it has at rest. But in the learned potential PET-OMat, which relaxes the structure in place of DFT, the crystal has an imaginary mode of 32i cm⁻¹ at rest or under a slight strain. None of the distortions that DFT tried, which a separate search in learned potentials chose and which were frozen in with nothing relaxed, lowers its energy by as much as 0.3 meV per atom. If it has a very soft mode after all, so few wavevectors miss what that adds.", "A separate calculation of its harmonic spectrum, by frozen waves, found no imaginary mode at its own wavevectors.", "The remaining notes are on the crystal's structure and ground state.", "Without a U, the gap in r²SCAN of a compound with moments on an open d shell can be several times too narrow."]}, "run_times": {"this_property": ["The learned potential PET-OMat, relaxation, and quasi-harmonic phonons in supercells (12-atom unit cell): 1.8 min on 4 vCPUs (AMD EPYC).", "The learned potential PET-OMat, search for soft phonons and shears in small supercells, with nothing relaxed (24-atom unit cell, 6 irreducible q-points): 26 s on 4 vCPUs (AMD EPYC).", "The learned potential PET-MAD, search for soft phonons and shears in small supercells, with nothing relaxed (24-atom unit cell, 6 irreducible q-points): 33 s on 4 vCPUs (AMD EPYC).", "r²SCAN single point, 645 runs (spin-polarised): from 14 s (24 atoms, 75 k-points) to 6.5 min (48 atoms, 48 k-points) on 16 vCPUs, summing to 20 h.", "Together these used 316 vCPU-hours."]}}